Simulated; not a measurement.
{"formula": "Sr3InP3", "space_group": "Pnma", "property": "large polarons", "method": {"name": "r²SCAN+rVV10, by Fröhlich's model and Feynman's solution of it, from the band masses, the Born charges and the vibrations at Γ, with the response to a field in r²SCAN", "program": "dft", "known_error": "In our tests on six simple semiconductors and halides, the electrons' coupling lay within 20% of the value that follows from measurements in five (listed by Devreese, arXiv:cond-mat/0004497) and was half of it in CuCl (whose measured phonon we took from memory), and holes, edges of d or f bands and compounds of Pb, Bi or Po weren't tested."}, "notes": ["Spin–orbit coupling is left out. Where an edge is made of the levels of In, other than s levels, it can change that carrier's mass severalfold, and the other values change with the mass.", "Masses are in electron masses, at the polar phonons' energy from each band edge, and α is the Fröhlich coupling. The model leaves out short-range forces, which can trap a carrier whatever its α."], "caution": "Some of these results are doubtful; see the notes after them.", "values": {"electron_frohlich_coupling": 0.989, "electron_polaron_binding_meV": 30, "electron_polaron_mass_m_e": 0.46, "hole_frohlich_coupling": 1.09, "hole_polaron_binding_meV": 34, "hole_polaron_mass_m_e": 0.59, "mean_longitudinal_polar_phonon_meV": 31}, "structure": {"cell": {"a": 12.818, "b": 4.324, "c": 13.825}, "sites": [["Sr", "4c", 0.0737, 0.25, 0.1045], ["Sr", "4c", 0.2742, 0.25, 0.2935], ["Sr", "4c", 0.3562, 0.25, 0.003], ["In", "4c", 0.0526, 0.25, 0.7018], ["P", "4c", 0.0467, 0.25, 0.3564], ["P", "4c", 0.0952, 0.25, 0.885], ["P", "4c", 0.2416, 0.25, 0.6281]], "relaxed_in": "r²SCAN+rVV10", "starting_structure": "a measured one from the Crystallography Open Database"}, "ground_state": {"method": "r²SCAN+rVV10", "program": "dft", "energy_above_hull_meV_per_atom": 0, "magnetic_order": "none"}, "notes_on_the_results": {"notes": ["ε∞ is 7.86 and ε₀ is 15.9, and 1/ε∞ − 1/ε₀, as a mean over directions, is 0.0645. The longitudinal polar modes that screen most lie between 18 and 39 meV.", "Electrons, at Γ: the conductivity mass is 0.36, and α uses ⟨√m⟩² = 0.48. Summed over the polar modes, α is 0.99, and with a mean phonon of 30 meV the length √(ħ/2mω) is 16.1 Å. The polaron is bound by 30.4 meV, and its mass is 0.46. With the band's anisotropy, the coupling is taken to add to the polaron's mass as α = 1.29 would in a round band. By direction and band, the masses run from about 0.16 to 1.9 or more, so one mass stands for them only roughly.", "Holes, at Γ: the conductivity mass is 0.45, and α uses ⟨√m⟩² = 0.59. Summed over the polar modes, α is 1.09, and with a mean phonon of 30 meV the length √(ħ/2mω) is 14.6 Å. The polaron is bound by 33.5 meV, and its mass is 0.59. With the band's anisotropy, the coupling is taken to add to the polaron's mass as α = 1.50 would in a round band. By direction and band, the masses run from about 0.16 to 1.4 or more, so one mass stands for them only roughly.", "With so narrow a calculated gap, ε∞ and a light band's mass can be far off, and the polarons' values with them.", "The remaining notes are on the crystal's structure and ground state.", "Learned potentials relaxed some other structures of this formula and put them higher, and DFT didn't calculate them, so one may still be lower.", "At its size, the gap in r²SCAN+rVV10 is typically 20 to 40% too narrow, by our tests, and can be under half the real one."]}, "run_times": {"this_property": ["r²SCAN+rVV10 finite-difference Γ-point phonons with their ground state (28 atoms, 32 k-points): 6.5 min on 16 vCPUs (AMD EPYC).", "r²SCAN DFPT permittivity and Born charges with their ground state (28 atoms, 32 k-points, 108-point k-mesh for the density and further k-points of its own for the field's response): 5.7 min on 16 vCPUs (AMD EPYC).", "r²SCAN+rVV10 single point with band energies (28 atoms, 12 k-points, bands at 56 k-points): 26 s on 16 vCPUs (AMD EPYC).", "Together these used 3.4 vCPU-hours."]}}